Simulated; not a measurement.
{"title": "A matched pair for the selective deposition of Mo: Mo(CO)₆, with MeSO₃H as the inhibitor, on TiN(100) and on SiO₂", "precursor": "Mo(CO)₆ [hexacarbonylmolybdenum]", "inhibitor": "MeSO₃H [methanesulfonic acid]", "co-reactant": "H₂ [hydrogen]", "series": ["Selective deposition: each precursor, after MeSO₃H [methanesulfonic acid], on two surfaces. The first is bare TiN(100), and the second is amorphous SiO₂ with 4.1 OH per nm²", "Selective deposition: Mo(CO)₆ [hexacarbonylmolybdenum], after each inhibitor, on two surfaces. The first is bare TiN(100), and the second is amorphous SiO₂ with 4.1 OH per nm²"], "method": "Plane-wave PAW DFT, on periodic slabs. Learned potentials quenched any glass and proposed the poses and paths, and r²SCAN+rVV10 refined the lowest, so it gives the structures, bond lengths and charges. The other functionals' energies are single points on those structures, with hybrids only where the slab has a gap. A lower pose or path may exist, and only a few sorts of first reaction were searched. On a layer those were up to three sorts at what is left of the surface, and one attack on the inhibitor.", "known_errors": "Such calculations failed our test of whether they predict a measured selectivity. A kinetic rule, which we fixed beforehand, turned their energies into a call of growth on one surface, on the other, or with no selectivity. It was right for 22 of 50 published cases (44%), where always saying “no selectivity” is right for 25. Of the 25 selective cases it got 6 and had 3 backwards, and it called 9 of the other 25 selective. Where all the functionals agreed it was right for 19 of 38. On 24 further cases it got 11, as does that same guess. This tests the slabs, the energies and that rule together, and says nothing of any one energy's accuracy. The simpler comparisons of rates that are given here weren't tested themselves, and neither they nor the methods' agreement should be read as a forecast of whether or where a film grows. Each surface is one small, ideal patch, which is taken to stay as it is. A rate is that of the most reactive site that was found, however scarce, so a face with few such sites can seem as reactive as one with many. Steps, grain boundaries, dirt, later reactions, the precursor's decomposition in the gas and the growth of nuclei are left out, so a ratio of first steps' rates isn't a film's selectivity. This method's transition states missed our check against measurements: r²SCAN+rVV10 put 18 of 19, mostly of small molecules on silicon and metals, lower against the gas than experiments do, and was off by 0.38 eV on average (76% of their mean size, or 3.7 decades in a rate at 250 °C), and rev-vdW-DF2 by 0.30 eV (59%). A second check judged r²SCAN+rVV10's mean errors by pass marks that we fixed beforehand. Its measurements are mostly of small molecules, and its desorptions mostly of weakly bound ones, near 200 K. The 55 free-energy barriers to desorption from metals were 22% off, mostly too high, which passes, but is no better than guessing one value for all (rev-vdW-DF2 was 30% off, mostly too low, and misses). Without Au and Ag r²SCAN+rVV10's error is 32%, which would miss. The 31 on bare oxides and graphite were 18% off, which passes (rev-vdW-DF2 was 29% off, and misses). The 20 prefactors of desorption were 1.5 decades off, mostly too high, which only just passes, but is no better than guessing one value for all. The 16 free-energy barriers to a first reaction on metals were 26% off, mostly too low, which misses (rev-vdW-DF2 was 26% off, mostly too low, and misses). The 14 free-energy barriers to a layer's decomposition on metals were 51% off, mostly too high, which misses, and is no better than guessing one value for all (rev-vdW-DF2 was 50% off, and misses). The worst was four times too high, in a perfect layer that left its fragments no free site, and 3 more layers gave no value. The 10 chances that a precursor reacts at a collision were 4.2 decades off, too high in 8, which misses, and is no better than guessing one value for all (rev-vdW-DF2 was 4.0 decades off, too high in 8, and misses). About half of those references are our estimates from the dose that saturates a face, whereas the calculation is for its best site. The 12 chances that H₂ or CH₄ reacts at a collision with a metal were 1.6 decades off, too high in 12, which passes (rev-vdW-DF2 was 1.0 decades off, too high in 10, and passes). The 43 full layers' densities were 27% off, which misses. On metals the outcome was right for 42 of 43 molecules that react on heating, and 18 of 27 that leave whole, which misses. Another 5 of its slowest cases hadn't ended. No rate was checked for a precursor of Mo, Ru or Hf, on a native oxide, or for any precursor on a layer. The SiO₂ slab isn't in its lowest form. The values here count from the slab as it was prepared, unless they say otherwise.", "definitions": "Energies are electronic ones, in eV, with no zero-point term. A binding energy, a top and a reaction energy count from the surface and the molecule apart, and are negative where they lie lower. A reaction's top is its highest saddle, or what stands in for one, and its products may lie higher still. Its barrier is that top above the whole molecule's bound state, as it's given. No barrier was searched between that state and the gas or a path's start, so the desorption barrier is taken as the binding's size. A reaction's values are those of the site where its path was followed, and its product may lie lower at another. A table of the fastest reaction's rates takes each method's own fastest at each temperature. But on a layer each reaction's way in from the gas was followed too, and gives the top where it's the harder step. A layer's loss counts from the intact layer, with any co-reactant apart. It's that of one of the better-held molecules, so a weaker one may go sooner, and the last ones later. A method that has no value for it is given r²SCAN+rVV10's in the fates. Those and the uptakes are a freshly dosed layer's, before any co-reactant. A star marks what is bound to the surface, and ·H a molecule or ligand that has taken up a hydrogen.", "rates": {"about": "Rates are by transition-state theory, from each named method's energies on r²SCAN+rVV10's structures, with a value for each temperature. The spread is the range of the methods' logarithms. rev-vdW-DF2 and optB88-vdW are close kin, so their agreement shows little. Gases are ideal, with their translation, rigid rotation, symmetry number and spin. Calculated vibrations are r²SCAN+rVV10's harmonic ones, of the whole molecule and of the surface's light atoms that it engages. A small imaginary one counts as real, and any under 50 cm⁻¹ is raised to that. Vibrations from the clean face are r²SCAN+rVV10's harmonic ones for the same sort of state without the inhibitor, so they leave out any entropy that crowding takes. Estimated vibrations come from a rule of ours, which turns a gas's rigid motions into soft vibrations and is fitted to calculated ones, so their prefactors are only typical ones. On 919 calculated states, most of them outside that fit, it misses the free energy's thermal part by 12% on average (about 13-fold in a rate at 280 °C), and by far more with bulky ligands, so it's shifted to match a like calculated state where there is one. For a bulky precursor that is bonded or reacting on an insulator's layer, that shift instead comes from fits of ours to how tightly its structure is held, made on about 4,000 calculated states. With each face left out in turn, they miss those states' thermal part by 5% on average (about threefold in a rate at 250 °C). They're less sure in the most crowded states, and at a top that is no saddle. On a conductor's layer the same fits are used, and are less sure, since they were made on insulators. They're corrected there by half of their mean miss on the clean face, for that precursor or else for others. Every site is taken to cover 0.2 nm², to match the calculated one, to ignore its neighbours and to trap each molecule that strikes it while it's empty. Desorption follows from that by detailed balance. “At once” marks a constant over kT/h, about 10¹³ s⁻¹, where this theory fails and no spread is given. A reaction's rate is how fast an unreacted site is converted for good, if that were its only reaction. A product can fall back until its by-product leaves, or until a further step uses it up, which is assumed to take a second. Only the time that a site spends unreacted is counted, so a rate can exceed that step's. A reaction with no barrier, whose product lies below the bound molecule, is taken straight from the gas, with no wait as that molecule, so its rate is an upper limit. A layer's group that leaves as a molecule counts as lost only once it's in the gas. An H atom that splits off an arriving molecule on a metal is assumed not to return. The rate includes the wait for a molecule, so it can't exceed the collisions, and methods that all reach that limit may still differ on the barrier. Tunnelling, other conformers and a weakly bound molecule's free gliding are left out, so the spread isn't the whole error. These are single steps on an ideal face, and not rates of growth.", "celsius": [150, 250, 350], "pressures_Pa": {"precursor": 10, "inhibitor": 100, "co-reactant": 100}}, "surfaces": {"TiN(100)": {"is": "bare TiN(100)", "work_function_eV": {"r²SCAN+rVV10": 2.79}}, "SiO₂": {"is": "amorphous SiO₂ with 4.1 OH per nm²", "note": "This is one patch of 1.5 nm² of one glass, whose sites differ from each other and from other patches'. It has strained small rings, and hollows about 5 Å deep.", "slab's_band_edges_from_the_vacuum_eV": {"r²SCAN+rVV10": {"highest_filled": -8.15, "lowest_empty": -1.93}, "HSE06-D3(BJ)": {"highest_filled": -9.09, "lowest_empty": -1.75}}}}, "precursor_on_the_clean_surfaces": {"TiN(100)": {"cell": "1.16 nm², 104 atoms before the gas, 3×3 k-points and 540 eV", "whole_molecule": {"held_by": "2 bonds between its C and the face's Ti and 4 bonds between its O and the face's Ti", "shortest_distances_Å": {"its C to the face's Ti": 2.12, "its O to the face's Ti": 2.11}, "its_most_stretched_bond": "Mo–C, by 9%", "bader_charge_of_the_bound_molecule_e": -1.31, "binding_energy_eV": {"r²SCAN+rVV10": -1.66, "rev-vdW-DF2": -1.1, "optB88-vdW": -1.33, "spread": "0.56 eV (34%)"}, "vibrations": "calculated", "desorption": {"log10_prefactor_per_second_at_250_C": 19.5, "log10_rate_constant_per_second": {"r²SCAN+rVV10": [0.3, 4.0, 6.5], "rev-vdW-DF2": [7.0, 9.4, 11.0], "optB88-vdW": [4.2, 7.2, 9.1], "spread": [6.7, 5.4, 4.5]}}}, "fastest_reaction_by_r²SCAN+rVV10_at_250_C": {"equation": "Mo(CO)₆ → Mo(CO)₅* + CO* (one of its paths)", "doubts": ["Some of these results are doubtful; see the notes after them."], "sort": "scission of its Mo–CO bond", "lengths_at_its_top_Å": {"Mo–C, parting": 2.5}, "bader_charge_of_the_gas's_atoms_at_its_end_e": -1.59, "barrier_eV": {"r²SCAN+rVV10": 0.57, "rev-vdW-DF2": 0.53, "optB88-vdW": 0.51, "spread": "0.06 eV (11%)"}, "top_eV": {"r²SCAN+rVV10": -1.09, "rev-vdW-DF2": -0.57, "optB88-vdW": -0.82, "spread": "0.52 eV (48%)"}, "reaction_energy_eV": {"r²SCAN+rVV10": -2.49, "rev-vdW-DF2": -1.81, "optB88-vdW": -2.11, "spread": "0.68 eV (27%)"}, "vibrations": "calculated", "log10_prefactor_per_second_at_250_C": 13.7, "notes_on_the_results": {"doubts": ["Its saddle is DFT's version of a proposed path's top, and wasn't joined to the reactants and the product, so a higher one may lie on the way.", "Its reaction energy is that of a lower form of the product, to which no way was calculated."]}}, "log10_rate_of_the_fastest_reaction_per_site_per_second": {"r²SCAN+rVV10": [4.2, 4.2, 3.8], "rev-vdW-DF2": [4.1, 1.4, -1.3], "optB88-vdW": [4.2, 3.9, 1.1], "spread": [0.1, 2.8, 5.1]}, "other_reactions": [{"equation": "Mo(CO)₆ → MoC₆O₆*, with new covalent bonds", "no_result": "DFT followed it, but its top, its product or its rate was unsound, so its values are left out. As calculated it wasn't clearly faster than those that are given, though it might be."}, {"equation": "Mo(CO)₆ → Mo(CO)₅* + CO* (one of its paths)", "doubts": ["Some of these results are doubtful; see the notes after them."], "r²SCAN+rVV10": {"top_eV": -0.45, "reaction_energy_eV": -2.49}, "notes_on_the_results": {"doubts": ["Its saddle is very loose, or another motion's.", "Its reaction energy is that of a lower form of the product, to which no way was calculated."]}}]}, "SiO₂": {"cell": "1.45 nm², 101 atoms before the gas, 1×1 k-points and 540 eV", "whole_molecule": {"held_by": "2 hydrogen bonds between its O and the face's H", "shortest_distances_Å": {"its O to the face's H": 1.9}, "bader_charge_of_the_bound_molecule_e": 0.0, "binding_energy_eV": {"r²SCAN+rVV10": -0.76, "rev-vdW-DF2": -0.64, "optB88-vdW": -0.95, "HSE06-D3(BJ)": -0.89, "ωB97M-V": -0.78, "spread": "0.31 eV (41%)"}, "vibrations": "calculated", "desorption": {"log10_prefactor_per_second_at_250_C": 17.6, "log10_rate_constant_per_second": {"r²SCAN+rVV10": [9.9, 11.4, 12.3], "rev-vdW-DF2": [11.3, 12.5, "at once"], "optB88-vdW": [7.5, 9.5, 10.8], "HSE06-D3(BJ)": [8.3, 10.1, 11.3], "ωB97M-V": [9.6, 11.1, 12.2], "spread": [3.8, 3.0, null]}}}, "fastest_reaction_by_r²SCAN+rVV10_at_250_C": {"equation": "Mo(CO)₆ → Mo(CO)₅* + CO", "sort": "loss of its CO to the gas", "lengths_at_its_top_Å": {"Mo–C, parting": 3.02, "Mo–O, forming": 2.88}, "barrier_eV": {"r²SCAN+rVV10": 1.13, "rev-vdW-DF2": 1.16, "optB88-vdW": 1.09, "HSE06-D3(BJ)": 1.14, "ωB97M-V": 0.99, "spread": "0.17 eV (15%)"}, "top_eV": {"r²SCAN+rVV10": 0.37, "rev-vdW-DF2": 0.52, "optB88-vdW": 0.14, "HSE06-D3(BJ)": 0.25, "ωB97M-V": 0.22, "spread": "0.38 eV (103%)"}, "reaction_energy_with_the_by_product_in_the_gas_eV": {"r²SCAN+rVV10": 0.25, "rev-vdW-DF2": 0.41, "optB88-vdW": 0.06, "HSE06-D3(BJ)": 0.16, "ωB97M-V": 0.05, "spread": "0.36 eV (144%)"}, "desorption_barrier_of_the_by_product_eV": {"r²SCAN+rVV10": 0.11, "rev-vdW-DF2": 0.09, "optB88-vdW": 0.14, "HSE06-D3(BJ)": 0.12, "ωB97M-V": 0.11, "spread": "0.05 eV (45%)"}, "vibrations": "calculated", "log10_prefactor_per_second_at_250_C": 13.3}, "log10_rate_of_the_fastest_reaction_per_site_per_second": {"r²SCAN+rVV10": [-5.7, -4.7, -4.0], "rev-vdW-DF2": [-7.4, -6.1, -5.2], "optB88-vdW": [-2.9, -2.5, -2.1], "HSE06-D3(BJ)": [-4.2, -3.5, -3.0], "ωB97M-V": [-3.8, -3.2, -2.7], "spread": [4.5, 3.6, 3.1]}}}, "inhibitor_on_the_clean_surfaces": {"TiN(100)": {"cell": "1.16 nm², 104 atoms before the gas, 3×3 k-points and 540 eV", "whole_molecule": {"held_by": "2 bonds between its O and the face's Ti", "shortest_distances_Å": {"its O to the face's Ti": 2.34}, "bader_charge_of_the_bound_molecule_e": -0.06, "binding_energy_eV": {"r²SCAN+rVV10": -0.97, "rev-vdW-DF2": -0.8, "optB88-vdW": -0.92, "spread": "0.17 eV (18%)"}, "vibrations": "calculated", "desorption": {"log10_prefactor_per_second_at_250_C": 17.1, "log10_rate_constant_per_second": {"r²SCAN+rVV10": [6.6, 8.6, 9.9], "rev-vdW-DF2": [8.6, 10.2, 11.3], "optB88-vdW": [7.1, 9.1, 10.3], "spread": [2.0, 1.6, 1.4]}}}, "fastest_reaction_by_r²SCAN+rVV10_at_250_C": {"equation": "MeSO₃H → O₃SMe* + H*, by O–H scission, with the H going to the face's N", "doubts": ["Some of these results are doubtful; see the notes after them."], "sort": "scission of its O–H bond at the face's N", "bader_charge_of_the_gas's_atoms_at_its_end_e": -0.45, "reaction_energy_eV": {"r²SCAN+rVV10": -2.48, "rev-vdW-DF2": -2.11, "optB88-vdW": -2.27, "spread": "0.37 eV (15%)"}, "vibrations": "calculated", "notes_on_the_results": {"doubts": ["No barrier was found on the path to its product, so its rate is an upper limit."]}}, "log10_rate_of_the_fastest_reaction_per_site_per_second": {"r²SCAN+rVV10": [5.4, 5.4, 5.3], "rev-vdW-DF2": [5.4, 5.4, 5.3], "optB88-vdW": [5.4, 5.4, 5.3], "spread": [0.0, 0.0, 0.0]}, "other_reactions": [{"equation": "MeSO₃H → CH₃SO₂* + HO*", "r²SCAN+rVV10": {"reaction_energy_eV": -4.11}, "notes_on_the_results": {"doubts": ["No path was found."]}}]}, "SiO₂": {"cell": "1.45 nm², 101 atoms before the gas, 1×1 k-points and 540 eV", "whole_molecule": {"held_by": "1 hydrogen bond between its H and the face's O and 2 hydrogen bonds between its O and the face's H", "shortest_distances_Å": {"its H to the face's O": 1.59, "its O to the face's H": 1.75}, "its_most_stretched_bond": "O–H, by 4%", "bader_charge_of_the_bound_molecule_e": -0.02, "binding_energy_eV": {"r²SCAN+rVV10": -1.24, "rev-vdW-DF2": -1.16, "optB88-vdW": -1.35, "HSE06-D3(BJ)": -1.32, "ωB97M-V": -1.25, "spread": "0.19 eV (15%)"}, "vibrations": "calculated", "desorption": {"log10_prefactor_per_second_at_250_C": 18.2, "log10_rate_constant_per_second": {"r²SCAN+rVV10": [4.4, 7.1, 8.9], "rev-vdW-DF2": [5.4, 7.8, 9.5], "optB88-vdW": [3.1, 6.0, 8.0], "HSE06-D3(BJ)": [3.4, 6.2, 8.1], "ωB97M-V": [4.3, 7.0, 8.8], "spread": [2.3, 1.8, 1.5]}}}, "fastest_reaction_by_r²SCAN+rVV10_at_250_C": {"equation": "OH* + MeSO₃H → O₃SMe* + H₂O", "sort": "condensation of its O–H with the face's O–H group", "lengths_at_its_top_Å": {"O–H, parting": 1.3, "Si–O, parting": 1.74, "H–O, forming": 1.12, "Si–O, forming": 2.12}, "barrier_eV": {"r²SCAN+rVV10": 0.64, "rev-vdW-DF2": 0.7, "optB88-vdW": 0.77, "HSE06-D3(BJ)": 0.75, "ωB97M-V": 0.72, "spread": "0.13 eV (20%)"}, "reaction_energy_with_the_by_product_in_the_gas_eV": {"r²SCAN+rVV10": -0.4, "rev-vdW-DF2": -0.35, "optB88-vdW": -0.44, "HSE06-D3(BJ)": -0.45, "ωB97M-V": -0.42, "spread": "0.10 eV (25%)"}, "desorption_barrier_of_the_by_product_eV": {"r²SCAN+rVV10": 0.44, "rev-vdW-DF2": 0.35, "optB88-vdW": 0.39, "HSE06-D3(BJ)": 0.37, "ωB97M-V": 0.43, "spread": "0.09 eV (20%)"}, "vibrations": "calculated", "log10_prefactor_per_second_at_250_C": 11.0}, "log10_rate_of_the_fastest_reaction_per_site_per_second": {"r²SCAN+rVV10": [4.2, 3.8, 2.9], "rev-vdW-DF2": [3.2, 2.5, 1.7], "optB88-vdW": [2.6, 3.5, 2.7], "HSE06-D3(BJ)": [2.9, 3.5, 2.7], "ωB97M-V": [3.2, 3.1, 2.3], "spread": [1.6, 1.3, 1.2]}, "other_reactions": [{"equation": "MeSO₃H → O₃SMe* + H*, by O–H scission, opening one of the face's Si–O bonds", "r²SCAN+rVV10": {"reaction_energy_eV": -1.16}, "notes_on_the_results": {"doubts": ["At 250 °C its product mostly falls back.", "A path with a saddle 0.14 eV lower was passed over, for its poorer product or its other stages."]}}]}}, "inhibitor_layers": {"TiN(100)": {"form": "a layer of CH₃SO₃ from MeSO₃H, held by O–Ti bonds (MeSO₃H → CH₃SO₃* + ½ H₂)", "doubts": ["Some of these results are doubtful; see the notes after them."], "molecules_in_the_cell": 10, "molecules_per_nm2": 5.6, "height_Å": 4.5, "bonds_to_the_face": {"O–Ti": {"for_each_molecule": 2.0, "mean_Å": 2.04}}, "share_of_the_face_hidden_from_above": 1.0, "widest_opening_from_above_Å": 0.0, "widest_opening_with_one_missing_Å": 3.0, "energy_of_adding_the_first_eV": {"r²SCAN+rVV10": -3.04, "rev-vdW-DF2": -2.67, "optB88-vdW": -2.86, "spread": "0.37 eV (12%)"}, "loss_by_heat": {"equation": "CH₃O₃S* → CH₃O₂S* + O*", "doubts": ["An acid's layer on a metal may also decompose by C–H scission, which wasn't searched, and so may go far sooner than this.", "Some of these results are doubtful; see the notes after them."], "top_eV": {"r²SCAN+rVV10": 2.05, "rev-vdW-DF2": 1.81, "optB88-vdW": 1.69, "spread": "0.36 eV (18%)"}, "reaction_energy_eV": {"r²SCAN+rVV10": 1.74, "rev-vdW-DF2": 1.55, "optB88-vdW": 1.37, "spread": "0.37 eV (21%)"}, "vibrations": "calculated and estimated", "log10_rate_of_crossing_its_top_per_molecule_per_second": {"r²SCAN+rVV10": [-10.2, -5.6, -2.5], "rev-vdW-DF2": [-7.3, -3.3, -0.5], "optB88-vdW": [-5.9, -2.1, 0.4], "spread": [4.3, 3.5, 2.9]}, "notes_on_the_results": {"doubts": ["By r²SCAN+rVV10 at 250 °C its product mostly falls back, so its rate of crossing is an upper limit on its decomposing by this path.", "In CH₃O₃S* → CH₃O₂S* + O* nothing was followed to the gas. Its products lie where the path ended, which may be far above their lowest places. So the molecule may decompose nearly as fast as it crosses that top."]}}, "loss_by_H₂": {"equation": "CH₃O₃S* + H₂ → MeSO₃H + H*", "top_eV": {"r²SCAN+rVV10": 2.6, "rev-vdW-DF2": 2.56, "optB88-vdW": 2.61, "spread": "0.05 eV (2%)"}, "reaction_energy_with_the_by_product_in_the_gas_eV": {"r²SCAN+rVV10": 3.37, "rev-vdW-DF2": 3.03, "optB88-vdW": 3.29, "spread": "0.34 eV (10%)"}, "vibrations": "calculated", "log10_rate_per_molecule_per_second": {"r²SCAN+rVV10": [-30.3, -22.6, -17.8], "rev-vdW-DF2": [-27.3, -21.3, -17.3], "optB88-vdW": [-29.4, -22.1, -17.7], "spread": [3.0, 1.3, 0.5]}}, "notes_on_the_results": {"doubts": ["The program warned of the cell with 11 molecules (density in vacuum)."]}}, "SiO₂": {"form": "a layer of CH₃SO₃ from MeSO₃H, held by O–Si bonds, in place of some of the face's OH (MeSO₃H + OH* → CH₃SO₃* + H₂O)", "molecules_in_the_cell": 5, "molecules_per_nm2": 3.4, "height_Å": 2.5, "bonds_to_the_face": {"O–Si": {"for_each_molecule": 1.0, "mean_Å": 1.65}}, "hydrogen_bonds": {"the face's O–H to its O": {"for_each_molecule": 0.2, "mean_Å": 1.81}}, "share_of_the_face_hidden_from_above": 0.73, "widest_opening_from_above_Å": 3.4, "widest_opening_with_one_missing_Å": 4.1, "face's_protons_left_in_the_cell": {"O–H": 1}, "energy_of_adding_the_first_eV": {"r²SCAN+rVV10": -0.46, "rev-vdW-DF2": -0.4, "optB88-vdW": -0.51, "HSE06-D3(BJ)": -0.53, "ωB97M-V": -0.5, "spread": "0.13 eV (28%)"}, "loss_by_heat": {"equation": "CH₃O₃S* + H* → MeSO₃H", "doubts": ["Some of these results are doubtful; see the notes after them."], "top_eV": {"r²SCAN+rVV10": 1.07, "rev-vdW-DF2": 0.94, "optB88-vdW": 1.0, "HSE06-D3(BJ)": 1.12, "ωB97M-V": 1.11, "spread": "0.18 eV (17%)"}, "reaction_energy_with_the_by_product_in_the_gas_eV": {"r²SCAN+rVV10": 1.88, "rev-vdW-DF2": 1.63, "optB88-vdW": 1.84, "HSE06-D3(BJ)": 1.91, "ωB97M-V": 1.87, "spread": "0.28 eV (15%)"}, "vibrations": "calculated", "log10_rate_per_molecule_per_second": {"r²SCAN+rVV10": [-3.0, 1.0, 3.7], "rev-vdW-DF2": [-0.1, 3.4, 5.5], "optB88-vdW": [-2.6, 1.4, 4.0], "HSE06-D3(BJ)": [-3.4, 0.7, 3.4], "ωB97M-V": [-2.9, 1.1, 3.7], "spread": [3.3, 2.7, 2.1]}, "notes_on_the_results": {"doubts": ["A stretch of its way has no located saddle, and a higher one may lie there.", "The step CH₃O₃S* + H* → MeSO₃H uses up a cell's 1 remaining acidic H, so by itself it can take at most 1 of its 5 molecules, and only thins the layer.", "The layer is crowded, in that its weakest molecule gains 0.5 eV less than a lone one in r²SCAN+rVV10. Any one molecule's loss can relieve that, so a fast loss may only thin the layer."]}}, "loss_by_H₂": {"equation": "CH₃O₃S* + H₂ → MeSO₃H + H*", "doubts": ["Some of these results are doubtful; see the notes after them."], "top_eV": {"r²SCAN+rVV10": 1.66, "rev-vdW-DF2": 1.63, "optB88-vdW": 1.69, "HSE06-D3(BJ)": 1.65, "ωB97M-V": 1.79, "spread": "0.16 eV (10%)"}, "reaction_energy_with_the_by_product_in_the_gas_eV": {"r²SCAN+rVV10": 1.33, "rev-vdW-DF2": 1.16, "optB88-vdW": 1.34, "HSE06-D3(BJ)": 1.23, "ωB97M-V": 1.32, "spread": "0.18 eV (14%)"}, "vibrations": "calculated", "log10_rate_per_molecule_per_second": {"r²SCAN+rVV10": [-17.4, -13.4, -10.8], "rev-vdW-DF2": [-17.0, -13.1, -10.5], "optB88-vdW": [-17.8, -13.8, -11.1], "HSE06-D3(BJ)": [-17.3, -13.4, -10.7], "ωB97M-V": [-19.0, -14.8, -11.9], "spread": [2.0, 1.7, 1.4]}, "notes_on_the_results": {"doubts": ["The layer is crowded, in that its weakest molecule gains 0.5 eV less than a lone one in r²SCAN+rVV10. Any one molecule's loss can relieve that, so a fast loss may only thin the layer."]}}}}, "precursor_on_a_full_layer": {"TiN(100)": {"cell": "1.78 nm², with 240 atoms in the slab and its layer, 2×2 k-points and a cutoff of 540 eV", "not_searched": ["The clean face's reaction Mo(CO)₆ → MoC₆O₆*, with new covalent bonds wasn't searched here."], "whole_molecule": {"held_by": "no bond or hydrogen bond, going by distances", "shortest_distances_Å": {"its O to an inhibitor's H": 2.55}, "height_of_its_Mo_above_the_undisturbed_layer's_highest_heavy_atom_Å": 4.3, "bader_charge_of_the_bound_molecule_e": -0.01, "binding_energy_eV": {"r²SCAN+rVV10": -0.36, "rev-vdW-DF2": -0.29, "optB88-vdW": -0.47, "spread": "0.18 eV (50%)"}, "vibrations": "estimated", "desorption": {"log10_rate_constant_per_second": {"r²SCAN+rVV10": ["at once", "at once", "at once"], "rev-vdW-DF2": ["at once", "at once", "at once"], "optB88-vdW": [12.2, 13.0, "at once"]}}}, "fastest_reaction_by_r²SCAN+rVV10_at_250_C": {"equation": "[CH₃O₃S]* + Mo(CO)₆ → [CH₃O₃S]Mo(CO)₅* + CO, where the inhibitor's group is in square brackets", "doubts": ["Its by-product was started where a simple model of dispersion holds it well, so it may bind more strongly elsewhere on the surface."], "sort": "an attack at a lone pair of the inhibitor's O", "lengths_at_its_top_Å": {"Mo–C, parting": 3.24, "Mo–O, forming": 3.26}, "barrier_eV": {"r²SCAN+rVV10": 1.49, "rev-vdW-DF2": 1.53, "optB88-vdW": 1.44, "spread": "0.09 eV (6%)"}, "reaction_energy_with_the_by_product_in_the_gas_eV": {"r²SCAN+rVV10": 0.77, "rev-vdW-DF2": 0.9, "optB88-vdW": 0.67, "spread": "0.23 eV (30%)"}, "desorption_barrier_of_the_by_product_eV": {"r²SCAN+rVV10": 0.16, "rev-vdW-DF2": 0.14, "optB88-vdW": 0.21, "spread": "0.07 eV (44%)"}, "vibrations": "estimated", "log10_prefactor_per_second_at_250_C": 11.9}, "log10_rate_of_the_fastest_reaction_per_site_per_second": {"r²SCAN+rVV10": [-14.4, -11.7, -9.9], "rev-vdW-DF2": [-15.8, -12.9, -10.9], "optB88-vdW": [-12.5, -10.3, -8.7], "spread": [3.3, 2.6, 2.2]}}, "SiO₂": {"note": "These take the layer as given, though r²SCAN+rVV10 doesn't show it to stay at 250 or 350 °C.", "cell": "1.45 nm², with 131 atoms in the slab and its layer, 1×1 k-points and a cutoff of 540 eV", "whole_molecule": {"held_by": "no bond or hydrogen bond, going by distances", "shortest_distances_Å": {"its O to the face's Si": 3.16}, "height_of_its_Mo_above_the_undisturbed_layer's_highest_heavy_atom_Å": 1.0, "bader_charge_of_the_bound_molecule_e": -0.01, "binding_energy_eV": {"r²SCAN+rVV10": -0.63, "rev-vdW-DF2": -0.49, "optB88-vdW": -0.78, "HSE06-D3(BJ)": -0.67, "ωB97M-V": -0.68, "spread": "0.29 eV (46%)"}, "vibrations": "estimated", "desorption": {"log10_prefactor_per_second_at_250_C": 16.4, "log10_rate_constant_per_second": {"r²SCAN+rVV10": [10.3, 11.5, 12.3], "rev-vdW-DF2": [12.0, 12.8, "at once"], "optB88-vdW": [8.4, 10.0, 11.0], "HSE06-D3(BJ)": [9.7, 11.0, 11.9], "ωB97M-V": [9.7, 11.0, 11.8], "spread": [3.6, 2.8, null]}}}, "fastest_reaction_by_r²SCAN+rVV10_at_250_C": {"equation": "[CH₃O₃S]* + Mo(CO)₆ → [CH₃O₃S]Mo(CO)₅* + CO, where the inhibitor's group is in square brackets", "sort": "an attack at a lone pair of the inhibitor's O", "lengths_at_its_top_Å": {"Mo–C, parting": 2.93, "Mo–O, forming": 2.84}, "barrier_eV": {"r²SCAN+rVV10": 1.53, "rev-vdW-DF2": 1.54, "optB88-vdW": 1.5, "HSE06-D3(BJ)": 1.55, "ωB97M-V": 1.44, "spread": "0.11 eV (7%)"}, "reaction_energy_with_the_by_product_in_the_gas_eV": {"r²SCAN+rVV10": 0.62, "rev-vdW-DF2": 0.81, "optB88-vdW": 0.5, "HSE06-D3(BJ)": 0.63, "ωB97M-V": 0.44, "spread": "0.37 eV (60%)"}, "desorption_barrier_of_the_by_product_eV": {"r²SCAN+rVV10": 0.18, "rev-vdW-DF2": 0.18, "optB88-vdW": 0.24, "HSE06-D3(BJ)": 0.22, "ωB97M-V": 0.19, "spread": "0.06 eV (33%)"}, "vibrations": "calculated and estimated", "log10_prefactor_per_second_at_250_C": 12.9}, "log10_rate_of_the_fastest_reaction_per_site_per_second": {"r²SCAN+rVV10": [-11.2, -9.0, -7.5], "rev-vdW-DF2": [-13.0, -10.5, -8.7], "optB88-vdW": [-9.0, -7.2, -6.0], "HSE06-D3(BJ)": [-10.8, -8.7, -7.2], "ωB97M-V": [-9.6, -7.7, -6.4], "spread": [4.0, 3.3, 2.7]}, "other_reactions": [{"equation": "Mo(CO)₆ → Mo(CO)₅* + CO", "r²SCAN+rVV10": {"reaction_energy_with_the_by_product_in_the_gas_eV": 1.33}}]}}, "precursor_on_a_layer_with_one_molecule_missing": {"TiN(100)": {"cell": "1.78 nm², with 232 atoms in the slab and its layer, 2×2 k-points and a cutoff of 540 eV", "not_searched": ["The clean face's reaction Mo(CO)₆ → MoC₆O₆*, with new covalent bonds wasn't searched here."], "whole_molecule": {"held_by": "no bond or hydrogen bond, going by distances", "shortest_distances_Å": {"its O to the face's Ti": 3.55}, "height_of_its_Mo_above_the_undisturbed_layer's_highest_heavy_atom_Å": 2.2, "bader_charge_of_the_bound_molecule_e": -0.02, "binding_energy_eV": {"r²SCAN+rVV10": -0.85, "rev-vdW-DF2": -0.67, "optB88-vdW": -0.99, "spread": "0.32 eV (38%)"}, "vibrations": "estimated", "desorption": {"log10_prefactor_per_second_at_250_C": 16.4, "log10_rate_constant_per_second": {"r²SCAN+rVV10": [7.6, 9.3, 10.4], "rev-vdW-DF2": [9.8, 11.1, 11.9], "optB88-vdW": [6.0, 8.0, 9.3], "spread": [3.8, 3.1, 2.6]}}}, "fastest_reaction_by_r²SCAN+rVV10_at_250_C": {"equation": "[CH₃O₃S]* + Mo(CO)₆ → [CH₃O₃S]Mo(CO)₅* + CO, where the inhibitor's group is in square brackets", "sort": "an attack at a lone pair of the inhibitor's O", "lengths_at_its_top_Å": {"Mo–C, parting": 2.99, "Mo–O, forming": 2.89}, "barrier_eV": {"r²SCAN+rVV10": 1.46, "rev-vdW-DF2": 1.44, "optB88-vdW": 1.42, "spread": "0.04 eV (3%)"}, "reaction_energy_with_the_by_product_in_the_gas_eV": {"r²SCAN+rVV10": 0.62, "rev-vdW-DF2": 0.74, "optB88-vdW": 0.52, "spread": "0.22 eV (35%)"}, "desorption_barrier_of_the_by_product_eV": {"r²SCAN+rVV10": 0.92, "rev-vdW-DF2": 0.82, "optB88-vdW": 0.91, "spread": "0.10 eV (11%)"}, "vibrations": "estimated", "log10_prefactor_per_second_at_250_C": 11.8}, "log10_rate_of_the_fastest_reaction_per_site_per_second": {"r²SCAN+rVV10": [-8.3, -6.9, -5.9], "rev-vdW-DF2": [-10.3, -8.5, -7.2], "optB88-vdW": [-6.2, -5.2, -4.4], "spread": [4.1, 3.3, 2.8]}}, "SiO₂": {"note": "These take the layer as given, though r²SCAN+rVV10 doesn't show it to stay at 250 or 350 °C.", "cell": "1.45 nm², with 125 atoms in the slab and its layer, 1×1 k-points and a cutoff of 540 eV", "whole_molecule": {"held_by": "no bond or hydrogen bond, going by distances", "shortest_distances_Å": {"its O to the face's Si": 3.35}, "height_of_its_Mo_above_the_undisturbed_layer's_highest_heavy_atom_Å": 0.3, "bader_charge_of_the_bound_molecule_e": -0.01, "binding_energy_eV": {"r²SCAN+rVV10": -0.88, "rev-vdW-DF2": -0.79, "optB88-vdW": -1.11, "HSE06-D3(BJ)": -0.96, "ωB97M-V": -0.91, "spread": "0.32 eV (36%)"}, "vibrations": "estimated", "desorption": {"log10_prefactor_per_second_at_250_C": 16.4, "log10_rate_constant_per_second": {"r²SCAN+rVV10": [7.2, 9.0, 10.2], "rev-vdW-DF2": [8.3, 9.9, 10.9], "optB88-vdW": [4.5, 6.8, 8.3], "HSE06-D3(BJ)": [6.3, 8.2, 9.5], "ωB97M-V": [6.9, 8.8, 10.0], "spread": [3.8, 3.1, 2.6]}}}, "fastest_reaction_by_r²SCAN+rVV10_at_250_C": {"equation": "Mo(CO)₆ → Mo(CO)₅* + CO", "sort": "loss of its CO to the gas", "lengths_at_its_top_Å": {"Mo–C, parting": 3.67, "Mo–O, forming": 3.32}, "barrier_eV": {"r²SCAN+rVV10": 1.51, "rev-vdW-DF2": 1.52, "optB88-vdW": 1.43, "HSE06-D3(BJ)": 1.45, "ωB97M-V": 1.32, "spread": "0.20 eV (13%)"}, "reaction_energy_with_the_by_product_in_the_gas_eV": {"r²SCAN+rVV10": 0.77, "rev-vdW-DF2": 0.91, "optB88-vdW": 0.58, "HSE06-D3(BJ)": 0.71, "ωB97M-V": 0.55, "spread": "0.36 eV (47%)"}, "desorption_barrier_of_the_by_product_eV": {"r²SCAN+rVV10": 0.24, "rev-vdW-DF2": 0.22, "optB88-vdW": 0.33, "HSE06-D3(BJ)": 0.27, "ωB97M-V": 0.26, "spread": "0.11 eV (46%)"}, "vibrations": "calculated and from the clean face and estimated", "log10_prefactor_per_second_at_250_C": 13.1}, "log10_rate_of_the_fastest_reaction_per_site_per_second": {"r²SCAN+rVV10": [-7.8, -6.2, -5.1], "rev-vdW-DF2": [-9.1, -7.2, -6.0], "optB88-vdW": [-4.8, -3.5, -2.8], "HSE06-D3(BJ)": [-6.4, -5.0, -4.1], "ωB97M-V": [-5.3, -4.2, -3.4], "spread": [4.3, 3.7, 3.2]}, "other_reactions": [{"equation": "[CH₃O₃S]* + Mo(CO)₆ → [CH₃O₃S]Mo(CO)₅* + CO, where the inhibitor's group is in square brackets", "r²SCAN+rVV10": {"reaction_energy_with_the_by_product_in_the_gas_eV": 0.56}}]}}, "comparison": {"about": "These are calculated steps on ideal slabs, and no forecast of whether or where a film grows, even where the methods agree. A rule that we built on such steps called 22 of 50 published cases of selective deposition rightly (44%), where always saying “no selectivity” gets 25. What follows comes from the same states as the rates above. The precursor's uptake is how often an empty site gains it for at least a second. Where the bound molecule stays that long, every collision is assumed to count, less any that a calculated saddle before that state turns back. Otherwise it's the collisions times the chance of its likeliest reaction that leaves its central atom there. It has a range where a product can fall back or carry that atom off, or where the whole molecule, if it ignored its neighbours, would fill most sites but leaves within a second, as the further step that uses that state up takes a second or no time. Where r²SCAN+rVV10 has a by-product leave within that second, its calculated exit is the further step, and gives no range. By our own criterion the inhibitor stays where a lone molecule takes the layer's form within 100 s at 100 Pa, and then can't return to the gas within a second. A form that loses an H to a metal, or an acidic one to a bare metallic nitride's N or a metal's adsorbed O (whose hop to the metal is assumed), stays instead unless it's over 0.2 eV uphill in free energy, with that H adsorbed or gone as H₂ at 0.1 Pa, and always where we lack the H's energy. The layer is then taken to be complete, unless heat removes one of its molecules, or takes one over the top of a scission on a metal (other than a β hydrogen's), within a second, which may only thin it, and the precursor then has no rate. Nor has it where a form that wouldn't last crosses such a top, or loses one of two fragments other than H, sooner than it returns to the gas. Otherwise, where no form stays the surface is taken to be clean, though a few molecules may still break there, and where only another form does, whose layer wasn't calculated, the precursor has no rate. A layer is full by our own cut-off on what a further molecule gains, and a missing molecule's site is as it was before the inhibitor came. Further bonds, cross-links and reactions of a molecule's leftover ligands are left out, and only a few sorts of loss were searched. A form that has given off a by-product is assumed not to return, though on a hydroxylated oxide it might, by taking a neighbouring OH's proton.", "the_inhibitor's_fate": {"TiN(100)": {"note": "These leave out a possible way of decomposing, which wasn't searched.", "r²SCAN+rVV10": ["stays", "stays", "stays"], "rev-vdW-DF2": ["stays", "stays", "stays"], "optB88-vdW": ["stays", "stays", "may decompose"]}, "SiO₂": {"r²SCAN+rVV10": ["stays", "is thinned by heat", "is thinned by heat"], "rev-vdW-DF2": ["stays", "is thinned by heat", "is thinned by heat"], "optB88-vdW": ["stays", "is thinned by heat", "is thinned by heat"], "HSE06-D3(BJ)": ["stays", "is thinned by heat", "is thinned by heat"], "ωB97M-V": ["stays", "is thinned by heat", "is thinned by heat"]}}, "log10_of_the_precursor's_uptake_on_TiN(100)_over_that_on_SiO₂": {"without the inhibitor": {"r²SCAN+rVV10": [9.9, 8.8, 7.8], "rev-vdW-DF2": [11.5, "7.5 to 9.5", "3.9 to 7.8"], "optB88-vdW": [7.1, 6.4, "3.2 to 6.1"], "spread": [4.4, 3.1, 4.6]}}, "at_250_C": {"the inhibitor": "By r²SCAN+rVV10, on TiN(100) the inhibitor stays, and on SiO₂ it is thinned by heat. On TiN(100) the layer may decompose far sooner than calculated, by a scission that wasn't searched. On SiO₂ heat removes a better-held molecule of the layer in very roughly 10^-1 s (CH₃O₃S* + H* → MeSO₃H, +1.9 eV), but that uses up the acidic H, and so only thins it. What that leaves can differ from the calculated gap.", "without the inhibitor": "By r²SCAN+rVV10, on TiN(100) the precursor is taken up by reacting (Mo(CO)₆ → Mo(CO)₅* + CO* (one of its paths)), at about 10^4 s⁻¹. On TiN(100) part of that reaction's way has no calculated top, so the rate may be too high. On SiO₂ the precursor is taken up by reacting (Mo(CO)₆ → Mo(CO)₅* + CO), at about 10^-5 s⁻¹. Its calculated uptake is at least tenfold faster on TiN(100) by all 3 methods."}}}